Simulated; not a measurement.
{"formula": "BaMg2Cu", "space_group": "Cmcm", "property": "electric field gradients and quadrupole couplings", "method": {"name": "r²SCAN", "program": "dft", "known_error": "In our tests on 74 crystals, 83 quadrupole couplings of various elements lay typically 10% from the measured ones, and within 25% four times in five, though small ones can be far off."}, "notes": ["The gradients are for atoms at rest. Vzz is the tensor's principal value of largest size. A coupling is the size of eQVzz/h, for the isotope's tabulated quadrupole moment Q (Stone, IAEA, INDC(NDS)-0833, 2021)."], "caution": "Some of these results are doubtful; see the notes after them.", "values": {"sites": {"Ba": {"Vzz_1e21_V_per_m2": 4.18, "asymmetry": 0.4, "isotope": "137Ba", "quadrupole_coupling_size_MHz": 23.8, "highest_NQR_line_MHz": 12.2}, "Mg": {"Vzz_1e21_V_per_m2": 1.11, "asymmetry": 0.56, "isotope": "25Mg", "quadrupole_coupling_size_MHz": 5.33, "highest_NQR_line_MHz": 1.52}, "Cu": {"Vzz_1e21_V_per_m2": 4.47, "asymmetry": 0.52, "Vzz_axis": "along b", "isotope": "63Cu", "quadrupole_coupling_size_MHz": 23.8, "highest_NQR_line_MHz": 12.4}}}, "structure": {"cell": {"a": 4.473, "b": 11.79, "c": 8.347}, "sites": [["Ba", "4c", 0, 0.0458, 0.25], ["Mg", "8f", 0, 0.3254, 0.0619], ["Cu", "4c", 0, 0.7714, 0.25]], "relaxed_in": "r²SCAN", "starting_structure": "a calculated one from the Alexandria database"}, "ground_state": {"method": "r²SCAN", "program": "dft", "energy_above_hull_meV_per_atom": 35, "magnetic_order": "none"}, "notes_on_the_results": {"notes": ["By Löwdin's projections, Cu's d orbitals hold 9.84 electrons, and dxy + dx²−y² − (dxz + dyz)/2 − dz² is 0.00, with z along the axis of Vzz. These counts move charge from anions to cations, so they compare only between sites with like neighbours, and to about 0.03 electron. A positive imbalance makes Vzz more positive, but uneven p orbitals, which aren't counted, often outweigh it.", "At Ba and Mg, a coarser mesh of k-points may change the gradient by up to a quarter, or by 0.04 × 10²¹ V/m² where it is small."]}, "run_times": {"this_property": ["r²SCAN single point with electric field gradients, 2 runs (8 atoms): 13 s (864 k-points) and 25 s (1,764 k-points) on 16 vCPUs (AMD EPYC).", "r²SCAN single point (8 atoms, 432 k-points): 33 s on 4 vCPUs (AMD EPYC).", "Together these used 12 vCPU-minutes."]}}